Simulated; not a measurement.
{"formula": "AgAu4Sb", "space_group": "Cmmm", "property": "Mössbauer parameters", "of": {"nucleus": "121Sb"}, "method": {"name": "r²SCAN", "program": "dft", "known_error": "In our tests its isomer shifts missed 16 measured ones by 0.5 mm/s on average, and its quadrupole couplings missed 83 measured ones of various elements, three of them Sb's, by 10% in the median."}, "notes": ["The parameters are for atoms at rest. Velocities are for the γ ray of 37.13 keV. The coupling is eQVzz, for the ground level's tabulated quadrupole moment Q of −543 mb (Stone, IAEA, INDC(NDS)-0833, 2021).", "The isomer shift is against InSb, from the density at the nucleus by a straight line that is fitted to the measured shifts of 16 sites. In our tests that line put InSb itself at +0.47 mm/s, and not at zero. How well it ranks similar crystals hasn't been tested.", "Spin–orbit coupling is left out, which can move the gradients at and beside Au and Sb. In our tests it moved some heavy elements' by next to nothing, and Bi's in Bi₂Se₃ by over half."], "caution": "Some of these results are doubtful; see the notes after them.", "structure": {"cell": {"a": 5.048, "b": 8.946, "c": 5.015}, "sites": [["Ag", "2a", 0, 0, 0], ["Au", "4i", 0, 0.3281, 0], ["Au", "4j", 0, 0.1642, 0.5], ["Sb", "2c", 0.5, 0, 0.5]], "relaxed_in": "r²SCAN", "starting_structure": "a calculated one from the Alexandria database"}, "values": {"sites": {"Sb": {"isomer_shift_mm_per_s": -3.4, "quadrupole_coupling_mm_per_s": -0.48, "Vzz_1e21_V_per_m2": 1.09, "asymmetry": 0.19, "Vzz_axis": "along a"}}}, "ground_state": {"method": "r²SCAN", "program": "dft", "energy_above_hull_meV_per_atom": 105, "magnetic_order": "none"}, "notes_on_the_results": {"notes": ["At Sb, a coarser mesh of k-points changes the quadrupole coupling by 0.11 mm/s.", "By Löwdin's projections, Sb's valence shell holds 1.88 s and 3.49 p electrons, of which the p orbital along the axis of Vzz holds 1.15 electrons, and the two across it 1.17 each on average. These counts move charge from anions to cations, so they compare only between sites with like neighbours, and to about 0.03 electron. In our tests an imbalance of under 0.2 electron followed the gradient poorly. In a few test crystals an s electron was worth about −19 mm/s of shift, and a p electron +1."]}, "run_times": {"this_property": ["r²SCAN single point with electric field gradients, 2 runs (6 atoms): 13 s (1,800 k-points) and 22 s (3,584 k-points) on 16 vCPUs (AMD EPYC).", "r²SCAN single point (6 atoms, 800 k-points): 35 s on 4 vCPUs (AMD EPYC).", "Together these used 12 vCPU-minutes."]}}